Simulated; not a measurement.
{"formula": "Ca3Pd4Ge4", "space_group": "Immm", "property": "lattice thermal conductivity", "of": {"temperature_K": 300}, "method": {"name": "the phonons' Boltzmann equation with three-phonon, four-phonon and isotope scattering but none by electrons, and wave-like tunnelling between branches, on forces from r²SCAN", "program": "The DFT code, phono3py 4.13 and FourPhonon 1.3, with our own scripts for the force constants", "known_error": "In our test on six metals, against the lattice's part in published calculations that have the electrons' scattering, three came within 15% and three were about 2 to 4 times too high, and four carbides and nitrides that we checked for their high values were 4 to 9 times too high."}, "notes": ["The crystal is taken as perfectly ordered, and any mixing of its elements on one kind of site, as in a solid solution, would usually lower the conductivity, and greatly if their masses differ widely.", "The conductivity is a mean over directions, for the perfect lattice as it is at 0 K, whether or not that survives to this temperature.", "The force constants were fitted to the forces in 126 randomly displaced supercells, without the long-range forces of Born charges, which need a gap.", "In r²SCAN the crystal has no gap, or one of under 0.1 eV. Heat that electrons carry, which is most of a good metal's, is left out, and so is their scattering of phonons. In our test, InAs, InSb and black phosphorus, whose calculated gaps are under 0.1 eV, came within 13% of their measured conductivities. Cu, TiC and θ-TaN came within 15% of the lattice's part in published calculations that have that scattering, but W was 4 times as high. Al was about 2 to 3.5 times as high as published even without it.", "The strongest bonds set the cubic forces' share, which says little of a loosely held atom.", "The carriers' medians are weighted by the heat that each mode carries, and that of the free path needn't be the product of the other two. These medians follow whichever modes still carry the heat, so more scattering can raise them.", "Branches are counted from the lowest at each wavevector.", "The phonons' mesh has 858 wavevectors, and a listed mode's share of the heat is that of all its equivalent wavevectors together. The modes nearest Γ also stand for the longer waves that the mesh misses, so their shares, and those of the lowest frequencies, depend on the mesh.", "Tunnelling between branches is in the conductivity, and is left out of the shares of the heat and of the medians. Tunnelling isn't calculated again for any figure in grains, with one isotope or without four-phonon scattering.", "The grains' walls are taken to scatter every phonon.", "The heat capacity and the diffusivity too are the vibrations' alone.", "The supercells' electrons are smeared by 0.2 eV, which weakens any anomaly that comes from the Fermi surface.", "Wavevectors q are in the reciprocal axes of the conventional cell."], "structure": {"cell": {"a": 4.249, "b": 4.286, "c": 24.6}, "sites": [["Ca", "2a", 0, 0, 0], ["Ca", "4j", 0.5, 0, 0.3551], ["Pd", "4i", 0, 0, 0.249], ["Pd", "4j", 0.5, 0, 0.0978], ["Ge", "4i", 0, 0, 0.4511], ["Ge", "4j", 0.5, 0, 0.1968]], "relaxed_in": "r²SCAN", "starting_structure": "a calculated one from the Open Quantum Materials Database"}, "values": {"conductivity_W_per_m_K": 1.8, "conductivity_by_axis_W_per_m_K": {"a": 1.4, "b": 2.2, "c": 1.8}, "isotopically_pure_conductivity_W_per_m_K": 1.8, "conductivity_in_100_nm_grains_W_per_m_K": 1.2, "lattice_thermal_diffusivity_mm2_per_s": 0.92, "isochoric_heat_capacity_MJ_per_m3_K": 1.95, "heat_carriers": {"median_free_path_nm": 26, "median_speed_km_per_s": 2.2, "median_lifetime_ps": 11, "percent_of_heat_capacity_that_carries_half_the_heat": 0.49}, "frequency_below_which_heat_is_carried_cm-1": {"50%": 40, "90%": 98}, "percent_of_heat_by_frequency_cm-1": {"0 to 40": 50, "40 to 60": 25, "60 to 80": 9, "80 to 100": 7, "100 to 120": 5, "over 120": 4}, "percent_of_heat_by_branch": {"1": 11, "2": 20, "3": 31, "4": 5, "5": 10, "6": 2, "7 to 33": 20}, "modes_that_carry_the_most_heat": [{"branch": 3, "at": "q = (0, 0, 1/3)", "equivalent_wavevectors": 2, "frequency_cm-1": 22, "speed_km_per_s": 4.8, "lifetime_ps": 110, "percent_of_heat": 8.3}, {"branch": 3, "at": "q = (1/13, 0, 0)", "equivalent_wavevectors": 2, "frequency_cm-1": 23, "speed_km_per_s": 3.7, "lifetime_ps": 70, "percent_of_heat": 4.8}, {"branch": 3, "at": "q = (0, 1/11, 0)", "equivalent_wavevectors": 2, "frequency_cm-1": 33, "speed_km_per_s": 4.5, "lifetime_ps": 38, "percent_of_heat": 4.6}, {"branch": 3, "at": "q = (0, 1/11, 1/3)", "equivalent_wavevectors": 4, "frequency_cm-1": 40, "speed_km_per_s": 4.0, "lifetime_ps": 23, "percent_of_heat": 3.4}, {"branch": 3, "at": "q = (1/13, 0, 1/3)", "equivalent_wavevectors": 4, "frequency_cm-1": 32, "speed_km_per_s": 4.2, "lifetime_ps": 22, "percent_of_heat": 3.0}, {"branch": 5, "at": "q = (0, 0, 2/3)", "equivalent_wavevectors": 2, "frequency_cm-1": 43, "speed_km_per_s": 4.6, "lifetime_ps": 45, "percent_of_heat": 2.9}, {"branch": 2, "at": "q = (1/13, 1/11, 1/3)", "equivalent_wavevectors": 8, "frequency_cm-1": 24, "speed_km_per_s": 2.2, "lifetime_ps": 27, "percent_of_heat": 2.0}, {"branch": 5, "at": "q = (1/13, 0, 2/3)", "equivalent_wavevectors": 4, "frequency_cm-1": 49, "speed_km_per_s": 4.2, "lifetime_ps": 18, "percent_of_heat": 2.0}], "heat_capacity_weighted_anharmonic_linewidth_percent_of_frequency": 3.0, "cubic_forces_at_classical_thermal_displacements_percent_of_harmonic": 25, "four_phonon_percent_of_heat_carrying_phonons_scattering": 10, "tunnelling_percent_of_conductivity": 8}, "ground_state": {"method": "r²SCAN", "program": "dft", "energy_above_hull_meV_per_atom": 27, "magnetic_order": "none"}, "notes_on_the_results": {"notes": ["The conductivity would be 10% higher without four-phonon scattering, and unchanged in the relaxation-time approximation.", "Our own correction for the longest sound waves, which phono3py's mesh samples poorly, gives 12% of the conductivity.", "A separate calculation of its harmonic spectrum, by frozen waves, found no imaginary mode at its own wavevectors."]}, "run_times": {"this_property": ["Drawing of randomly displaced supercells: 1 s on 4 vCPUs (Intel Xeon).", "r²SCAN single point, 130 runs: from 22 s (33 atoms, 24 k-points) to 5.4 min (55 atoms, 48 k-points) on 16 vCPUs, summing to 3.0 h.", "phono3py and FourPhonon, phonon Boltzmann transport with three-phonon scattering and randomly sampled four-phonon processes, after a fit of force constants to given forces (11 atoms, 858 three-phonon q-points): 6.3 min on 16 vCPUs (AMD EPYC).", "Together these used 49 vCPU-hours."]}}